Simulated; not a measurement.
{"material": "amorphous Y₀.₅Zr₀.₅O₁.₂₇N₀.₃₂ on GaN", "family": "amorphous insulators on GaN and silicon carbide", "design": {"channel": "GaN", "host": "Zr", "guest": "Y", "share": 0.5, "nitrogen": 0.2}, "what": "one cell of amorphous Y₀.₅Zr₀.₅O₁.₂₇N₀.₃₂", "formula": "Y19Zr19N11O50", "method": "Quenched from the melt with the learned potential PET-MAD, which also gave the vibrations, and relaxed with its cell in r²SCAN (our DFT code). The gap with vibrations is from one snapshot, so its difference from the gap at rest is noisy. A gap is at Γ. It passes over one filled level for every 20 anions, and up to as many empty ones that are spread over fewer than ten atoms. The optical permittivity is from r²SCAN in VASP.", "check_against_measurements": {"summary": "Barriers for holes were compared with 18 photoemission values from three groups, mostly of simple oxides on GaN. A change of insulator within one group's values was 0.63 eV off, against 1.03 eV for predicting no change, but among the metal oxides alone it was hardly better than predicting no change. Barriers for electrons failed the same check (1.6 eV off, no better than no change), and oxynitrides, the interface's own dipole and the other properties are unchecked.", "properties": {"barrier for holes": {"bar": "missed, with an error in a change of 0.63 eV, where 0.5 was allowed and predicting no change gives 1.03", "least_change_taken_as_resolved": "0.65 eV"}}, "failed": {"barrier for electrons": "an error in a change of 1.63 eV, against a bar of 0.50 and 1.60 for predicting no change"}}, "known_limit": "Against 12 measured cases on GaN and SiC, ten of this method's conduction edges were within about 0.8 eV, as often high as low. MgO's was about 3 eV too low, and that of an oxide of Al and Ti 1.5 eV too high. So a change in the barrier for electrons between insulators was no better than predicting none.", "caveats": ["By our own rule, a cell is partly crystallised if its cations' strongest Bragg peak is over half a perfect crystal's. Glassy ones have 0.15 to 0.4 of it, and some lie between.", "The hybrid's gaps of these glasses can miss those of real films by about 2 eV either way. Silica's is 9.9 eV against a measured 8.9 (Afanas'ev and Stesmans, 2000), and MgO's barriers on GaN are 2.3 eV for holes and 0.1 for electrons, against a measured 1.2 and 2.8 (Supardan and colleagues, 2019)."], "quench_ps": 13.8, "partly_crystallised": true, "density_g_cm3": 5.135, "optical_permittivity_zz": 4.607, "gap_ev": {"r2scan": 3.304, "hse06": 4.11, "dielectric_dependent_pbe0": 4.595, "dielectric_dependent_pbe0_with_vibrations": 4.38}, "cations": {"Y": {"anions_around": 6.632, "median_bond_angstrom": 2.332}, "Zr": {"anions_around": 6.053, "median_bond_angstrom": 2.148}}, "largest_force_left_ev_angstrom": 0.396, "structure_from_learned_potential": {"lattice_angstrom": [[11.305, 0.0, 0.0], [0.0, 11.305, 0.0], [0.0, 0.0, 11.305]], "sites_fractional": [["O", 0.7782, 0.5323, 0.1666], ["Y", 0.0622, 0.3613, 0.293], ["Y", 0.459, 0.0526, 0.0125], ["Y", 0.6035, 0.8663, 0.6241], ["O", 0.572, 0.9633, 0.838], ["O", 0.756, 0.7659, 0.1716], ["O", 0.4662, 0.2106, 0.1343], ["Y", 0.921, 0.8851, 0.7144], ["Y", 0.5028, 0.7869, 0.8773], ["Zr", 0.6215, 0.637, 0.1188], ["O", 0.5452, 0.4031, 0.7256], ["N", 0.099, 0.255, 0.6894], ["Y", 0.3782, 0.8658, 0.2199], ["Zr", 0.3811, 0.0737, 0.5261], ["O", 0.6654, 0.2079, 0.6661], ["O", 0.5894, 0.5064, 0.4382], ["O", 0.1597, 0.6583, 0.9585], ["O", 0.3411, 0.1067, 0.8666], ["Zr", 0.8847, 0.6503, 0.2664], ["N", 0.3613, 0.2321, 0.6286], ["Zr", 0.095, 0.6701, 0.7873], ["Y", 0.759, 0.6406, 0.8025], ["O", 0.2173, 0.7805, 0.1594], ["O", 0.0613, 0.5984, 0.3145], ["N", 0.8094, 0.4699, 0.6872], ["Zr", 0.9836, 0.4006, 0.7205], ["O", 0.6986, 0.267, 0.1703], ["Zr", 0.7433, 0.1204, 0.5074], ["O", 0.832, 0.2182, 0.8483], ["Y", 0.1525, 0.3535, 0.9946], ["N", 0.8324, 0.9691, 0.8821], ["O", 0.9152, 0.1576, 0.5287], ["Zr", 0.8605, 0.8217, 0.0077], ["O", 0.8357, 0.5163, 0.3894], ["O", 0.6963, 0.7344, 0.9635], ["N", 0.1402, 0.365, 0.474], ["O", 0.5199, 0.7131, 0.2497], ["Y", 0.3399, 0.5564, 0.9173], ["O", 0.3963, 0.8684, 0.0148], ["O", 0.5904, 0.1991, 0.9112], ["N", 0.7557, 0.0427, 0.3443], ["Zr", 0.1897, 0.1128, 0.7695], ["Zr", 0.0871, 0.1747, 0.5131], ["O", 0.494, 0.6319, 0.9973], ["O", 0.5665, 0.4613, 0.1857], ["O", 0.265, 0.5082, 0.0856], ["Y", 0.9132, 0.1103, 0.2418], ["O", 0.0809, 0.783, 0.6438], ["O", 0.4015, 0.2376, 0.3656], ["Y", 0.57, 0.1402, 0.2886], ["O", 0.2682, 0.3981, 0.8233], ["N", 0.1048, 0.5253, 0.6724], ["Zr", 0.7256, 0.3986, 0.3076], ["N", 0.2802, 0.7592, 0.7937], ["O", 0.9915, 0.4248, 0.8922], ["O", 0.8215, 0.7498, 0.3939], ["O", 0.5836, 0.7533, 0.4707], ["N", 0.1955, 0.0304, 0.5961], ["O", 0.4313, 0.3868, 0.9849], ["Y", 0.1719, 0.5801, 0.4724], ["O", 0.3221, 0.5595, 0.3219], ["O", 0.8806, 0.3099, 0.2869], ["O", 0.5833, 0.7018, 0.7289], ["O", 0.279, 0.0265, 0.1216], ["O", 0.704, 0.4313, 0.9423], ["Y", 0.4271, 0.2755, 0.817], ["Zr", 0.2559, 0.8419, 0.6334], ["Zr", 0.7075, 0.0759, 0.8071], ["Zr", 0.9593, 0.0934, 0.9476], ["N", 0.094, 0.1461, 0.3274], ["Y", 0.6738, 0.863, 0.3164], ["Zr", 0.4487, 0.6254, 0.4297], ["O", 0.793, 0.7546, 0.6492], ["Y", 0.5113, 0.3464, 0.5376], ["O", 0.3641, 0.4926, 0.5449], ["Y", 0.7415, 0.6199, 0.5204], ["O", 0.1149, 0.1827, 0.9242], ["Y", 0.2087, 0.866, 0.9786], ["O", 0.9504, 0.973, 0.0867], ["O", 0.9411, 0.2146, 0.0779], ["Y", 0.871, 0.3889, 0.0486], ["N", 0.9335, 0.7367, 0.8576], ["O", 0.2183, 0.2975, 0.1777], ["O", 0.7553, 0.994, 0.646], ["O", 0.6605, 0.273, 0.4224], ["O", 0.5598, 0.0512, 0.4866], ["O", 0.9746, 0.713, 0.1165], ["Zr", 0.2603, 0.1374, 0.2574], ["O", 0.0354, 0.4596, 0.1218], ["O", 0.5434, 0.9713, 0.1932], ["O", 0.0854, 0.9753, 0.8411], ["Zr", 0.5857, 0.3271, 0.0461], ["Zr", 0.2387, 0.3762, 0.6323], ["Y", 0.3755, 0.4061, 0.2109], ["O", 0.3391, 0.0035, 0.3614], ["Zr", 0.7087, 0.3497, 0.7731], ["O", 0.4169, 0.9282, 0.6287], ["O", 0.3077, 0.7291, 0.4985], ["Zr", 0.1369, 0.6259, 0.1404]]}, "structure_after_r2scan": {"lattice_angstrom": [[11.277, 0.386, 0.18], [0.386, 11.171, 0.474], [0.18, 0.474, 11.271]], "sites_fractional": [["O", 0.7703, 0.5245, 0.1667], ["Y", 0.0356, 0.3504, 0.3119], ["Y", 0.4368, 0.0725, 0.0138], ["Y", 0.6155, 0.8437, 0.6098], ["O", 0.5675, 0.9791, 0.8886], ["O", 0.753, 0.7611, 0.1584], ["O", 0.4742, 0.2205, 0.1459], ["Y", 0.9133, 0.8674, 0.6902], ["Y", 0.4589, 0.8316, 0.8509], ["Zr", 0.615, 0.6392, 0.1129], ["O", 0.5526, 0.4151, 0.7048], ["N", 0.0952, 0.2462, 0.628], ["Y", 0.3721, 0.8456, 0.2535], ["Zr", 0.3816, 0.0704, 0.5491], ["O", 0.6849, 0.2145, 0.6499], ["O", 0.6211, 0.4833, 0.436], ["O", 0.162, 0.6852, 0.9714], ["O", 0.2965, 0.2077, 0.9195], ["Zr", 0.8892, 0.6356, 0.2439], ["N", 0.3588, 0.2198, 0.6556], ["Zr", 0.1127, 0.6357, 0.7966], ["Y", 0.7661, 0.626, 0.8008], ["O", 0.2243, 0.7831, 0.1691], ["O", 0.0559, 0.6469, 0.3155], ["N", 0.8281, 0.4582, 0.6826], ["Zr", 0.0023, 0.3881, 0.7273], ["O", 0.745, 0.2828, 0.1544], ["Zr", 0.7484, 0.1083, 0.4927], ["O", 0.8198, 0.2136, 0.8513], ["Y", 0.1595, 0.3467, 0.0008], ["N", 0.84, 0.9706, 0.8814], ["O", 0.9179, 0.0342, 0.5546], ["Zr", 0.8578, 0.8058, 0.9871], ["O", 0.8655, 0.4777, 0.371], ["O", 0.7212, 0.6972, 0.9665], ["N", 0.18, 0.4185, 0.3983], ["O", 0.5346, 0.7071, 0.2612], ["Y", 0.3461, 0.5893, 0.9468], ["O", 0.3189, 0.9651, 0.9105], ["O", 0.5762, 0.2197, 0.9066], ["N", 0.7431, 0.0234, 0.3395], ["Zr", 0.2051, 0.1323, 0.7772], ["Zr", 0.0692, 0.106, 0.5275], ["O", 0.4728, 0.7077, 0.0183], ["O", 0.5574, 0.4574, 0.1878], ["O", 0.2618, 0.4961, 0.1043], ["Y", 0.9028, 0.1099, 0.233], ["O", 0.0955, 0.7595, 0.6313], ["O", 0.368, 0.2177, 0.3933], ["Y", 0.542, 0.1072, 0.3049], ["O", 0.25, 0.4603, 0.8559], ["N", 0.1204, 0.4995, 0.6437], ["Zr", 0.7256, 0.3833, 0.3083], ["N", 0.2893, 0.7174, 0.7787], ["O", 0.0043, 0.4707, 0.8858], ["O", 0.823, 0.7219, 0.3785], ["O", 0.5951, 0.7247, 0.4742], ["N", 0.2089, 0.0155, 0.6171], ["O", 0.4724, 0.4363, 0.9615], ["Y", 0.1713, 0.618, 0.4587], ["O", 0.3318, 0.5965, 0.3119], ["O", 0.8573, 0.2424, 0.3756], ["O", 0.5915, 0.7191, 0.7584], ["O", 0.277, 0.0145, 0.1445], ["O", 0.7141, 0.437, 0.9271], ["Y", 0.4098, 0.3371, 0.8197], ["Zr", 0.2657, 0.8216, 0.6316], ["Zr", 0.6981, 0.0701, 0.8098], ["Zr", 0.9548, 0.1083, 0.9352], ["N", 0.0837, 0.1282, 0.3447], ["Y", 0.6753, 0.8402, 0.3069], ["Zr", 0.4676, 0.6104, 0.4239], ["O", 0.7983, 0.7364, 0.6301], ["Y", 0.5276, 0.3191, 0.5471], ["O", 0.3856, 0.4653, 0.5144], ["Y", 0.7679, 0.5867, 0.5125], ["O", 0.0723, 0.2427, 0.8555], ["Y", 0.1658, 0.902, 0.0182], ["O", 0.9781, 0.993, 0.0841], ["O", 0.9764, 0.2384, 0.0756], ["Y", 0.8755, 0.4119, 0.0373], ["N", 0.942, 0.7256, 0.8441], ["O", 0.2113, 0.2854, 0.19], ["O", 0.7301, 0.9798, 0.6604], ["O", 0.6279, 0.2524, 0.3935], ["O", 0.5604, 0.0554, 0.5083], ["O", 0.9801, 0.731, 0.1066], ["Zr", 0.2498, 0.1251, 0.2761], ["O", 0.0146, 0.4824, 0.1528], ["O", 0.5246, 0.9572, 0.1893], ["O", 0.0881, 0.0119, 0.854], ["Zr", 0.5889, 0.3313, 0.0524], ["Zr", 0.2292, 0.3626, 0.5617], ["Y", 0.3463, 0.4024, 0.263], ["O", 0.3596, 0.9924, 0.3798], ["Zr", 0.7096, 0.3498, 0.7676], ["O", 0.4272, 0.9091, 0.6551], ["O", 0.3301, 0.7352, 0.4843], ["Zr", 0.1442, 0.6308, 0.1503]]}, "run_times": ["r²SCAN and HSE06 on the channel's crystal in our DFT code (4 atoms): 11 s on 16 vCPUs (Intel Xeon).", "melt, quench and vibrations of the glass with PET-MAD, 6 runs (99 atoms): 1,512 to 1,624 s each on 4 vCPUs (AMD EPYC).", "r²SCAN relaxation of the glass in our DFT code, 6 runs (99 atoms): 198 to 818 s each on 16 vCPUs (AMD EPYC, Intel Xeon).", "levels of the glass in our DFT code, once with HSE06 and twice with dielectric-dependent PBE0, 6 runs (99 atoms): 198 to 499 s each on 16 vCPUs (AMD EPYC, Intel Xeon).", "melt and quench of the insulator on the channel with PET-MAD, 10 runs (285 atoms): 1,061 to 1,895 s each on 16 vCPUs (AMD EPYC).", "r²SCAN relaxation of the stack in our DFT code, 10 runs (375 atoms): 337 to 793 s each on 16 vCPUs (AMD EPYC, Intel Xeon)."]}